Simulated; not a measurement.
{"material": "TaS₂ on ZnO(0001)", "family": "contacts to zinc oxide and gallium oxide", "design": {"semiconductor": "ZnO", "face": "(0001)", "contact": "TaS2"}, "name": "TaS₂ on ZnO(0001)", "semiconductor": "ZnO", "semiconductor_face": "(0001)", "contact": "TaS2", "contact_structure": "relaxed from COD 9007815", "contact_space_group": "P6_3/mmc", "spin": "none, so any magnetic order is left out", "terminating_element": null, "segregated_element": null, "method": "Periodic cells of alternating semiconductor and contact, each with two interfaces and its own orientation of the contact, which takes the strain. The learned potential PET-MAD chose each cell's endings and arrangement. Our DFT code then relaxed all but the semiconductor's middle in r²SCAN (PAW, 480 eV). A barrier joins r²SCAN's Fermi level to the bulk's HSE06 band edges through the electrostatic potential in that middle, with spin–orbit coupling in the valence edge. It is the named face's, and the interface energy is the mean of that face's and the opposite one's. The interface energy is against the bulk semiconductor and the strained contact, whose strain energy is the learned potential's, at the chemical potentials given, which are in the middle of any range that is left free, and against the pure element for any added atoms. That with no reservoir has each cell at the potentials that favour it least, of those that the two crystals allow. A relaxation has settled once its forces are under 0.12 eV/Å and the next step promises under 0.03 eV, or once they are under 0.35 eV/Å and two steps have gained under 0.03 eV.", "check_against_measurements": {"summary": "This method failed its comparison with measurements on such contacts. Against published electron barriers of 28 contacts on ZnO and β-Ga₂O₃, it was 0.57 eV off (root mean square), and 0.28 eV too low on average. The difference between two contacts was 0.75 eV off, which is worse than the 0.25 eV of predicting none, as it makes barriers vary with the metal far more than measured ones do. Compounds and interface energies are unchecked. That comparison came before the search was made to favour stoichiometric faces, and a rerun of most of its cases was still worse than predicting none. The calculated gaps of ZnO and β-Ga₂O₃ are only 2.50 and 4.19 eV, against a measured 3.35 (as quoted in Allen's thesis, University of Canterbury, 2008) and 4.88 (as quoted by Mock et al., Physical Review B 96, 245205, 2017), so hole barriers are probably too low. So these values are this method's, and aren't known to be a real contact's.", "properties": {}}, "notes": ["on this polar face the barrier is rough, as the potential's slope in the semiconductor's middle is followed in a straight line to the face", "every interface is clean and at 0 K; the search lets the outer 3 to 4 Å of each crystal mix, which for a reactive metal can take up most or all of the contact, as that may be only 11 Å thick", "the search is short and can miss the lowest arrangement, and the barriers have no image lowering or band bending", "the k-mesh is shifted to leave out the zone's centre, so states at a band's very edge aren't sampled; a negative barrier means that the Fermi level lies in the band, and its size is rough", "VASP supplied the band edges' small steps from the k-mesh to the true extrema, and the spin–orbit shift", "in choosing the cells, any more or less O than a stoichiometric face has was priced at whichever end of the semiconductor's range of chemical potentials favours it least", "the search could add or remove outer atoms, so the element that meets the contact needn't be the one that usually ends this face"], "caution": "Some of these results are doubtful; see the notes after them.", "electron_barrier_eV": -0.42, "hole_barrier_eV": 2.92, "hse06_band_gap_eV": 2.5, "interface_energy_J_per_m2": -0.53, "interface_energy_with_no_reservoir_J_per_m2": 0.47, "values_are": "means over the cells", "cells_without_a_result": 0, "barrier_standard_error_eV": 0.27, "barrier_standard_error_is": "from the 0.27 eV by which such a contact's cells usually scatter", "chemical_potentials_against_the_elements_eV": {"Zn": -1.64, "O": -1.64, "Ta": -1.79, "S": -0.89}, "cells": [{"contact_face": "(0001)", "contact_strains_percent": [-2.9, -2.9], "area_angstrom2": 27.3, "formula": "O27S18Ta10Zn26", "electron_barrier_eV": -0.42, "hole_barrier_eV": 2.92, "interface_energy_J_per_m2": -0.53, "rough_electron_barrier_at_the_opposite_face_eV": 0.96, "k_mesh": [6, 6, 1], "largest_force_eV_per_angstrom": 0.085, "relaxation_settled": true, "thickest_mixed_layer_angstrom": 0.0, "contact_atoms": 28, "contact_atoms_over_3.6_angstrom_from_the_semiconductors": 21, "structure_from_the_learned_potential": {"lattice_angstrom": [[0.0, 5.61, 0.0], [-4.858, -2.805, 0.0], [-2.044, -3.005, 42.716]], "species": ["Ta", "Ta", "Ta", "S", "S", "S", "Ta", "O", "O", "O", "Zn", "Zn", "O", "O", "O", "Zn", "Zn", "Zn", "O", "O", "O", "Zn", "Zn", "Zn", "O", "O", "O", "Zn", "Zn", "Zn", "O", "O", "O", "Zn", "Zn", "Zn", "O", "O", "O", "Zn", "Zn", "Zn", "O", "O", "O", "Zn", "Zn", "Zn", "O", "O", "O", "Zn", "Zn", "Zn", "O", "O", "O", "Zn", "Zn", "Zn", "S", "S", "S", "Ta", "Ta", "Ta", "S", "S", "S", "S", "S", "S", "Ta", "Ta", "Ta", "S", "S", "S", "S", "S", "S"], "cartesian_positions_angstrom": [[-2.834, 3.966, -15.188], [-4.453, 1.16, -15.182], [-1.216, 1.162, -15.183], [-2.839, 2.077, -13.582], [-4.474, -0.703, -13.582], [-1.185, 4.919, -13.548], [-2.789, 3.998, -11.79], [-4.278, 3.133, -10.982], [-3.098, -0.022, -10.865], [-1.566, 2.934, -10.867], [-0.136, 1.951, -10.038], [-3.232, 1.706, -10.037], [-0.007, 1.887, -8.163], [-3.229, 1.859, -8.163], [-1.608, 4.683, -8.095], [-0.037, 5.589, -7.521], [-1.626, 2.876, -7.499], [-3.182, -0.04, -7.499], [-3.247, 0.004, -5.529], [0.012, 0.009, -5.542], [-1.621, 2.798, -5.529], [-0.002, 1.869, -4.902], [-1.614, 4.678, -4.914], [-3.241, 1.87, -4.902], [0.0, 1.87, -2.929], [-1.619, 4.675, -2.929], [-3.239, 1.87, -2.929], [-3.239, 0.0, -2.296], [0.0, 0.0, -2.296], [-1.619, 2.805, -2.296], [-3.239, 0.0, -0.316], [0.0, 0.0, -0.316], [-1.619, 2.805, -0.316], [0.0, 1.87, 0.316], [-1.619, 4.675, 0.316], [-3.239, 1.87, 0.316], [0.0, 1.87, 2.296], [-1.619, 4.675, 2.296], [-3.239, 1.87, 2.296], [-3.239, 0.0, 2.929], [0.0, 0.0, 2.929], [-1.619, 2.805, 2.929], [-3.241, 0.0, 4.921], [-0.002, 0.0, 4.921], [-1.621, 2.805, 4.921], [-0.002, 1.869, 5.52], [-1.622, 4.674, 5.52], [-3.241, 1.869, 5.52], [-1.622, -0.936, 7.521], [-0.003, 1.869, 7.52], [-3.242, 1.869, 7.52], [-3.242, -0.001, 8.109], [-0.003, -0.001, 8.109], [-1.623, 2.804, 8.109], [-0.007, -0.001, 10.109], [-3.246, -0.001, 10.109], [-1.626, 2.804, 10.109], [-3.246, 1.868, 10.733], [-1.627, -0.936, 10.733], [-0.008, 1.868, 10.732], [-0.01, 1.87, 13.083], [-1.629, -0.935, 13.083], [-3.249, 1.87, 13.083], [-1.631, 0.934, 14.663], [-0.012, 3.739, 14.663], [-3.25, -1.871, 14.663], [-3.25, 1.87, 16.235], [-0.011, 1.87, 16.235], [-1.63, -0.935, 16.235], [-3.26, 0.011, 19.515], [-0.021, 0.011, 19.514], [-1.64, 2.816, 19.515], [-0.02, 3.751, 21.098], [-1.64, 0.946, 21.098], [-3.259, -1.858, 21.098], [-3.257, 0.014, 22.683], [-0.019, 0.014, 22.683], [-1.638, 2.819, 22.683], [-0.021, 1.906, 25.964], [-1.633, -0.912, 25.964], [-3.265, 1.894, 25.969]]}, "structure_relaxed_in_r2scan": {"lattice_angstrom": [[0.0, 5.61, 0.0], [-4.858, -2.805, 0.0], [-2.042, -3.003, 42.668]], "species": ["Ta", "Ta", "Ta", "S", "S", "S", "Ta", "O", "O", "O", "Zn", "Zn", "O", "O", "O", "Zn", "Zn", "Zn", "O", "O", "O", "Zn", "Zn", "Zn", "O", "O", "O", "Zn", "Zn", "Zn", "O", "O", "O", "Zn", "Zn", "Zn", "O", "O", "O", "Zn", "Zn", "Zn", "O", "O", "O", "Zn", "Zn", "Zn", "O", "O", "O", "Zn", "Zn", "Zn", "O", "O", "O", "Zn", "Zn", "Zn", "S", "S", "S", "Ta", "Ta", "Ta", "S", "S", "S", "S", "S", "S", "Ta", "Ta", "Ta", "S", "S", "S", "S", "S", "S"], "cartesian_positions_angstrom": [[-2.833, 3.972, -15.181], [-4.454, 1.159, -15.18], [-1.218, 1.164, -15.18], [-2.84, 2.088, -13.575], [-4.468, -0.704, -13.574], [-1.198, 4.914, -13.546], [-2.786, 3.999, -11.771], [-4.288, 3.132, -10.971], [-3.099, -0.022, -10.84], [-1.567, 2.933, -10.842], [-0.129, 1.943, -10.055], [-3.238, 1.718, -10.054], [-0.009, 1.882, -8.168], [-3.233, 1.857, -8.168], [-1.61, 4.681, -8.062], [-0.032, 5.592, -7.529], [-1.628, 2.864, -7.509], [-3.193, -0.036, -7.508], [-3.249, 0.004, -5.525], [0.013, 0.008, -5.537], [-1.622, 2.794, -5.525], [-0.002, 1.869, -4.908], [-1.615, 4.678, -4.928], [-3.241, 1.87, -4.908], [0.0, 1.87, -2.929], [-1.619, 4.675, -2.929], [-3.239, 1.87, -2.929], [-3.239, 0.0, -2.296], [0.0, 0.0, -2.296], [-1.619, 2.805, -2.296], [-3.239, 0.0, -0.316], [0.0, 0.0, -0.316], [-1.619, 2.805, -0.316], [0.0, 1.87, 0.316], [-1.619, 4.675, 0.316], [-3.239, 1.87, 0.316], [0.0, 1.87, 2.296], [-1.619, 4.675, 2.296], [-3.239, 1.87, 2.296], [-3.239, 0.0, 2.929], [0.0, 0.0, 2.929], [-1.619, 2.805, 2.929], [-3.241, -0.0, 4.914], [-0.002, -0.0, 4.914], [-1.621, 2.805, 4.914], [-0.002, 1.87, 5.528], [-1.621, 4.675, 5.528], [-3.241, 1.87, 5.528], [-1.623, -0.936, 7.517], [-0.004, 1.869, 7.517], [-3.243, 1.869, 7.517], [-3.243, -0.001, 8.128], [-0.004, -0.001, 8.128], [-1.623, 2.804, 8.128], [-0.007, -0.001, 10.12], [-3.246, -0.001, 10.12], [-1.626, 2.804, 10.12], [-3.245, 1.869, 10.747], [-1.626, -0.936, 10.747], [-0.007, 1.869, 10.747], [-0.013, 1.871, 13.086], [-1.632, -0.934, 13.086], [-3.252, 1.871, 13.086], [-1.632, 0.936, 14.683], [-0.012, 3.741, 14.683], [-3.251, -1.868, 14.683], [-3.249, 1.87, 16.24], [-0.01, 1.87, 16.24], [-1.629, -0.935, 16.24], [-3.256, 0.014, 19.508], [-0.016, 0.014, 19.508], [-1.636, 2.819, 19.508], [-0.015, 3.753, 21.089], [-1.633, 0.946, 21.089], [-3.252, -1.856, 21.089], [-3.257, 0.015, 22.669], [-0.017, 0.014, 22.669], [-1.636, 2.819, 22.669], [-0.021, 1.901, 25.924], [-1.64, -0.906, 25.922], [-3.256, 1.901, 25.928]]}}], "notes_on_the_results": {"notes": ["at electron barriers under 0.37 eV the Fermi level is inside r²SCAN's own conduction band, whose electrons may hold the barrier up", "a negative interface energy may mean that the two crystals gain by reacting, or may come from where a free chemical potential was put in its range. The barrier is that of the arrangements found, and another search could give a different one", "the search could add or remove atoms at the chemical potentials given, as if from a reservoir, and the interface energy includes what that gained; had the two crystals been their only source, with pure elements left over, the same cells would give 0.47 J/m², or less if those elements reacted in turn"]}, "run_times": ["structure search with the learned potential PET-MAD, 2 runs (81 to 211 atoms): 400 to 914 s each on 16 vCPUs (AMD EPYC).", "r²SCAN relaxation in our DFT code (81 atoms): 441 s on 16 vCPUs (Intel Xeon).", "r²SCAN single point in our DFT code (81 atoms): 669 s on 16 vCPUs (Intel Xeon)."]}